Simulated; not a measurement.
{"material": "P2₁/c MoO₂(010) on I4₁/amd YSi₂(001)", "family": "joints between two conductors", "design": {"substrate": "YSi2", "film": "MoO2", "fit": 1}, "method": "One abrupt interface between two stoichiometric slabs in vacuum, at 0 K, with the film strained to the substrate. Indices are on the axes of each space group's standard setting. Each crystal was relaxed beforehand in r²SCAN+rVV10 in VASP. The learned potential PET-MAD ranked its faces and endings, and with D3 chose the arrangement, and but for magnetic metals and some other magnets set the film's thinning and inner displacements and each slab's far face, which DFT holds as they are. r²SCAN+rVV10 in our DFT code (PAW, 480 eV, dipole correction) relaxed up to 6 Å on each side of the interface, and the same atoms of each slab alone, for up to three pairs of endings. The values are those of the pair with the highest work of separation less the cost of its two cuts, which is the potential's less what the bare slabs gain in DFT.", "check_against_measurements": {"summary": "The works were compared with published values for 30 pairs. The 6 pairs of solid elements, whose values rest on estimated surface energies, were 0.27 J/m² off (root mean square), but the 24 of a metal on a carbide, nitride or boride, mostly measured as liquid drops and then raised by 28% (the median by which the solid metals' calculated surface energies exceed their liquids' measured surface tensions), were 1.3 J/m² too high on average, and their differences hardly beat predicting none (1.15 against 1.26 J/m²). The work functions of 41 faces, nearly all of elements, were 0.31 eV off, and 0.11 eV too low on average. Works between other compounds, and the distance, are unchecked. About a fifth of the library was added after this comparison: most of its magnets, ordered alloys and semimetals, every crystal of over 24 atoms, and those with Pr, Nd or a noble gas.", "properties": {"work of separation": {"bar": "missed, with an error in a change of 1.18 J/m², against a bar of 0.45 and 1.44 for predicting no change", "least_change_taken_as_resolved": "1.45 J/m²"}, "contact potential": {"bar": "missed, with an error in a change of 0.41 eV, against a bar of 0.30 and 0.82 for predicting no change", "least_change_taken_as_resolved": "0.45 eV"}}}, "warnings": ["MoO₂ is taken to have no magnetic order, and so has no spin here, whether or not r²SCAN would give it a moment.", "Nothing tests how far the two crystals would react in time, or whether this interface could be grown. Other faces, endings or oxygen contents can give very different values."], "substrate": {"formula": "YSi2", "space_group": "I4_1/amd", "lattice_lengths_A": [3.953, 3.953, 14.593], "face": "(001)", "cells_in_the_ending": 1, "outer_planes_before_relaxing": "Si, Y at 1.2 Å, Si at 2.4 Å", "on_the_relaxed_bare_face": "each element's outermost atom lies at a depth of 0.0 Å for Si and 1.1 Å for Y", "bare_work_function_eV": 4.55}, "film": {"formula": "MoO2", "space_group": "P2_1/c", "lattice_lengths_A": [5.534, 4.865, 5.636], "face": "(010)", "cells_in_the_ending": 1, "outer_planes_before_relaxing": "O₂, Mo₂ at 1.1 Å, O₂ at 2.1 Å, O₂ at 2.5 Å", "on_the_relaxed_bare_face": "each element's outermost atom lies at a depth of 0.0 Å for O and 1.3 Å for Mo", "note": "The lattice lengths are the unstrained crystal's, and the bare levels the strained film's.", "bare_work_function_eV": 6.2}, "fit": "3 cells of MoO₂(010) on 5 of YSi₂(001), with [001] along [1-10], in 78.1 Å² and 150 atoms; the film is strained by −0.8% and −2.7% in the plane and +1.9% along its normal", "values": {"work_of_separation_J_per_m2": 1.98, "shortest_distance_across_A": 1.65, "contact_potential_eV": 1.65}, "standard_errors": {}, "definitions": {"work_of_separation_J_per_m2": "The energy to part the interface into two relaxed slabs, with the film still strained.", "shortest_distance_across_A": "The shortest distance between an atom of the substrate and one of the film.", "contact_potential_eV": "The film's work function less the substrate's, on the bare faces that join."}, "search": ["the learned potential PET-MAD, with D3's dispersion, relaxed 32 placings, and has a work of separation of 1.68 J/m² for this one", "YSi₂ ends, before relaxing and in one cell of its face, in Si, Y at 1.2 Å, Si at 2.4 Å", "MoO₂ ends, before relaxing and in one cell of its face, in O₂, Mo₂ at 1.1 Å, O₂ at 2.1 Å, O₂ at 2.5 Å"], "other_endings": [], "bonding": "shortest distance across 1.65 Å (O–Si, the film's atom first); contacts within 1.17 times their covalent radii and 0.7 Å of both atoms' shortest: O–Si 7.7 per nm² at 1.65–1.80 Å, O–Y 3.8 per nm² at 2.19–2.34 Å, Mo–Si 3.8 per nm² at 2.37–2.96 Å", "structure": {"cell_A": [[3.953, 3.953, 0.0], [-11.858, 7.905, 0.0], [0.0, 0.0, 40.32]], "symbols": "Si Y Si Si Y Si Si Y Si Si Y Si Si Y Si Si Y Si Si Y Si Si Y Si Si Y Si Si Y Si Si Y Si Si Y Si Si Y Si Si Y Si Si Y Si Si Y Si Si Y Si Si Y Si Si Y Si Si Y Si O O Mo Mo O O O O Mo Mo O O O O Mo Mo O O O O Mo Mo O O O O Mo Mo O O O O Mo Mo O O O O Mo Mo O O O O Mo Mo O O O O Mo Mo O O O O Mo Mo O O O O Mo Mo O O O O Mo Mo O O O O Mo Mo O O O O Mo Mo O O O O Mo Mo O O", "substrate_atoms": 60, "positions_from_the_learned_potential_A": [[-5.93, 7.9, 7.14], [-7.9, 9.88, 8.24], [-5.93, 7.9, 9.43], [-5.93, 9.88, 10.68], [-7.91, 7.9, 11.87], [-5.93, 9.88, 12.99], [-7.91, 9.88, 14.24], [-5.86, 7.92, 15.32], [-7.82, 10.09, 16.53], [-7.69, 8.11, 17.64], [-9.41, 6.35, 19.03], [-7.44, 8.61, 19.85], [-1.97, 3.95, 7.14], [-3.95, 5.93, 8.24], [-1.97, 3.95, 9.43], [-1.97, 5.93, 10.68], [-3.95, 3.95, 11.87], [-1.98, 5.93, 12.99], [-3.95, 5.93, 14.24], [-2.04, 3.9, 15.4], [-4.05, 5.69, 16.66], [-4.44, 3.67, 18.05], [-2.27, 5.35, 18.95], [-4.66, 3.24, 20.54], [-1.97, 7.9, 7.14], [-7.9, 5.93, 8.24], [-1.97, 7.9, 9.43], [-5.93, 5.93, 10.68], [-3.95, 7.9, 11.87], [-5.93, 5.93, 12.99], [-7.91, 5.93, 14.24], [-2.01, 7.87, 15.33], [-7.77, 6.04, 16.56], [-3.9, 7.9, 17.59], [-5.73, 6.37, 19.16], [-3.23, 7.93, 19.81], [-9.88, 7.9, 7.14], [0.0, 1.97, 8.24], [-9.88, 7.9, 9.43], [-9.88, 9.88, 10.68], [-7.91, 11.86, 11.87], [1.98, 1.98, 12.99], [0.0, 1.98, 14.24], [-9.81, 7.96, 15.37], [-0.02, 1.89, 16.57], [-11.78, 7.95, 18.01], [2.01, 2.06, 18.86], [-11.7, 8.05, 20.93], [1.98, 3.95, 7.14], [0.0, 5.93, 8.24], [1.98, 3.95, 9.43], [-1.97, 1.97, 10.68], [-0.0, 3.95, 11.87], [-1.98, 1.98, 12.99], [0.0, 5.93, 14.24], [1.92, 3.95, 15.38], [-0.14, 5.81, 16.61], [-0.17, 3.78, 17.91], [-2.18, 1.77, 18.88], [-0.32, 3.42, 20.34], [-8.43, 9.0, 33.18], [3.11, 3.86, 32.93], [-3.63, 8.9, 31.81], [-1.61, 1.19, 31.73], [-9.0, 6.12, 30.95], [-9.75, 8.66, 30.9], [-7.71, 10.65, 30.46], [-0.35, 1.53, 30.39], [-6.27, 9.81, 29.36], [-10.92, 8.19, 29.3], [-4.97, 8.56, 28.41], [-9.45, 7.36, 28.31], [-7.49, 9.33, 27.96], [3.59, 3.96, 27.88], [-3.67, 8.85, 26.91], [-1.63, 1.26, 26.85], [-8.94, 6.13, 25.93], [-9.7, 8.67, 25.85], [-7.76, 10.66, 25.46], [-0.35, 1.53, 25.38], [-6.31, 9.81, 24.45], [-10.89, 8.22, 24.43], [-4.99, 8.55, 23.47], [-9.45, 7.35, 23.44], [-7.52, 9.3, 22.94], [3.71, 4.0, 22.72], [-3.76, 8.88, 22.06], [-1.71, 1.33, 21.87], [-5.15, 10.0, 21.14], [-10.13, 8.58, 20.9], [-1.84, 2.41, 33.18], [-2.16, 5.17, 32.93], [-8.9, 10.22, 31.81], [-2.92, 6.46, 31.73], [1.54, 3.48, 30.95], [0.79, 6.02, 30.9], [-1.12, 4.07, 30.46], [-1.67, 6.8, 30.39], [0.32, 3.22, 29.36], [-0.38, 5.56, 29.3], [1.62, 1.98, 28.41], [1.09, 4.73, 28.31], [-0.9, 2.74, 27.96], [-1.68, 5.28, 27.88], [-8.94, 10.17, 26.91], [-2.95, 6.53, 26.85], [1.62, 3.51, 25.93], [-3.08, 2.1, 25.8], [-1.11, 4.1, 25.48], [-1.65, 6.8, 25.38], [0.34, 3.24, 24.45], [-0.35, 5.59, 24.36], [1.61, 2.03, 23.43], [1.07, 4.67, 23.3], [-0.94, 2.75, 23.05], [-1.6, 5.33, 22.87], [-8.98, 10.08, 21.87], [-2.91, 6.53, 21.84], [1.35, 3.49, 20.7], [-3.32, 2.22, 20.85], [-3.16, 7.68, 33.18], [-7.43, 6.49, 32.93], [-2.32, 3.63, 31.81], [-8.19, 7.78, 31.73], [-3.73, 4.8, 30.95], [-4.48, 7.34, 30.9], [-6.39, 5.38, 30.46], [-6.94, 8.12, 30.39], [-4.95, 4.54, 29.36], [-5.65, 6.88, 29.3], [-3.65, 3.29, 28.41], [-4.18, 6.05, 28.31], [-2.22, 8.01, 27.96], [-6.95, 6.59, 27.88], [-2.36, 3.58, 26.91], [-8.22, 7.84, 26.85], [-3.64, 4.83, 25.92], [-4.42, 7.35, 25.83], [-6.39, 5.37, 25.47], [-6.95, 8.1, 25.36], [-4.88, 4.54, 24.43], [-5.62, 6.85, 24.39], [-3.64, 3.35, 23.38], [-4.18, 6.02, 23.32], [-2.24, 8.05, 23.0], [-6.92, 6.6, 22.82], [-2.21, 3.71, 21.84], [-8.33, 7.73, 21.9], [-3.81, 4.74, 20.76], [-4.61, 7.39, 20.84]], "relaxed_positions_A": [[-5.93, 7.9, 7.14], [-7.9, 9.88, 8.24], [-5.93, 7.9, 9.43], [-5.93, 9.88, 10.68], [-7.91, 7.9, 11.87], [-5.93, 9.88, 12.99], [-7.91, 9.88, 14.24], [-5.87, 7.92, 15.31], [-7.81, 10.09, 16.54], [-7.71, 8.09, 17.61], [-9.42, 6.3, 19.01], [-7.5, 8.62, 19.82], [-1.97, 3.95, 7.14], [-3.95, 5.93, 8.24], [-1.97, 3.95, 9.43], [-1.97, 5.93, 10.68], [-3.95, 3.95, 11.87], [-1.98, 5.93, 12.99], [-3.95, 5.93, 14.24], [-2.03, 3.91, 15.38], [-4.06, 5.61, 16.69], [-4.45, 3.65, 18.09], [-2.3, 5.36, 18.95], [-4.68, 3.24, 20.63], [-1.97, 7.9, 7.14], [-7.9, 5.93, 8.24], [-1.97, 7.9, 9.43], [-5.93, 5.93, 10.68], [-3.95, 7.9, 11.87], [-5.93, 5.93, 12.99], [-7.91, 5.93, 14.24], [-2.01, 7.87, 15.31], [-7.76, 6.02, 16.58], [-3.9, 7.83, 17.55], [-5.75, 6.38, 19.12], [-3.23, 7.92, 19.79], [-9.88, 7.9, 7.14], [0.0, 1.97, 8.24], [-9.88, 7.9, 9.43], [-9.88, 9.88, 10.68], [-7.91, 11.86, 11.87], [1.98, 1.98, 12.99], [0.0, 1.98, 14.24], [-9.81, 7.97, 15.36], [-0.02, 1.92, 16.56], [-11.78, 7.97, 18.0], [2.01, 2.08, 18.85], [-11.68, 8.07, 21.06], [1.98, 3.95, 7.14], [0.0, 5.93, 8.24], [1.98, 3.95, 9.43], [-1.97, 1.97, 10.68], [0.0, 3.95, 11.87], [-1.98, 1.98, 12.99], [0.0, 5.93, 14.24], [1.92, 3.97, 15.4], [-0.14, 5.83, 16.6], [-0.15, 3.82, 17.9], [-2.16, 1.83, 18.83], [-0.3, 3.39, 20.4], [-8.44, 8.98, 33.19], [3.1, 3.84, 32.95], [-3.65, 8.88, 31.82], [-1.62, 1.17, 31.75], [-9.01, 6.1, 30.97], [-9.77, 8.64, 30.92], [-7.72, 10.64, 30.48], [-0.37, 1.52, 30.41], [-6.28, 9.8, 29.38], [-10.94, 8.18, 29.31], [-4.98, 8.55, 28.42], [-9.47, 7.35, 28.33], [-7.51, 9.31, 27.98], [3.57, 3.94, 27.9], [-3.69, 8.83, 26.93], [-1.64, 1.24, 26.86], [-8.94, 6.12, 25.94], [-9.72, 8.65, 25.86], [-7.75, 10.64, 25.49], [-0.36, 1.51, 25.4], [-6.32, 9.79, 24.45], [-10.91, 8.19, 24.45], [-5.01, 8.53, 23.47], [-9.46, 7.34, 23.44], [-7.52, 9.32, 22.97], [3.67, 3.99, 22.8], [-3.75, 8.84, 22.08], [-1.76, 1.33, 21.92], [-5.06, 10.02, 21.15], [-10.12, 8.57, 20.95], [-1.86, 2.39, 33.19], [-2.17, 5.16, 32.95], [-8.92, 10.2, 31.82], [-2.94, 6.44, 31.75], [1.53, 3.46, 30.97], [0.77, 6.0, 30.92], [-1.13, 4.05, 30.48], [-1.68, 6.79, 30.41], [0.31, 3.21, 29.38], [-0.4, 5.54, 29.31], [1.61, 1.96, 28.42], [1.07, 4.71, 28.33], [-0.92, 2.73, 27.98], [-1.7, 5.26, 27.9], [-8.96, 10.15, 26.93], [-2.96, 6.51, 26.86], [1.62, 3.49, 25.94], [-3.1, 2.07, 25.82], [-1.13, 4.08, 25.5], [-1.66, 6.79, 25.4], [0.32, 3.22, 24.46], [-0.38, 5.57, 24.38], [1.59, 1.99, 23.46], [1.04, 4.65, 23.32], [-0.95, 2.72, 23.07], [-1.63, 5.31, 22.89], [-9.01, 10.08, 21.91], [-2.91, 6.54, 21.85], [1.35, 3.43, 20.77], [-3.32, 2.22, 20.83], [-3.17, 7.66, 33.19], [-7.45, 6.48, 32.95], [-2.33, 3.61, 31.82], [-8.21, 7.76, 31.75], [-3.74, 4.78, 30.97], [-4.5, 7.32, 30.92], [-6.4, 5.37, 30.48], [-6.95, 8.11, 30.41], [-4.96, 4.52, 29.38], [-5.67, 6.86, 29.31], [-3.67, 3.28, 28.42], [-4.2, 6.03, 28.33], [-2.24, 8.0, 27.98], [-6.97, 6.58, 27.9], [-2.37, 3.56, 26.93], [-8.23, 7.83, 26.86], [-3.65, 4.81, 25.95], [-4.44, 7.33, 25.85], [-6.41, 5.36, 25.49], [-6.97, 8.08, 25.38], [-4.91, 4.53, 24.45], [-5.64, 6.83, 24.4], [-3.68, 3.32, 23.42], [-4.18, 6.01, 23.34], [-2.26, 8.03, 23.05], [-6.92, 6.59, 22.82], [-2.18, 3.72, 21.8], [-8.31, 7.76, 21.93], [-3.83, 4.73, 20.78], [-4.61, 7.38, 20.8]], "largest_force_eV_per_A": 0.07}, "run_times": ["structure search with the learned potential PET-MAD and D3 (150 atoms): 252 s on 16 vCPUs (Intel Xeon).", "r²SCAN+rVV10 relaxation of a slab in our DFT code, 3 runs (60 to 150 atoms): 90 to 331 s each on 16 vCPUs (AMD EPYC).", "r²SCAN+rVV10 single point of a slab in our DFT code, 3 runs (60 to 150 atoms): 47 to 148 s each on 16 vCPUs (AMD EPYC)."]}